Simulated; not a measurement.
{"title": "Ligand exchange on a hydrogen-ended face, on Si₀.₅Ge₀.₅(100)-(2×1), with one H on each dimer atom: Hf(NMe₂)₄ binds at Si–H and loses NMe₂ as HNMe₂", "sort": "ligand exchange on a hydrogen-ended face", "process": "Steps of this sort occur in a precursor's half-cycle of atomic layer deposition. These molecules and this surface are one of many combinations that were calculated for comparison, and need not be a working process.", "equation": "Si–H* + Hf(NMe₂)₄ → Si–Hf(NMe₂)₃* + HNMe₂", "notation": "A star marks what is bound to the surface. NMe₂ is dimethylamido.", "surface": "Si₀.₅Ge₀.₅(100)-(2×1), with one H on each dimer atom", "molecules": ["Hf(NMe₂)₄, tetrakis(dimethylamido)hafnium (TDMAH)", "HNMe₂, dimethylamine"], "series": [{"series": "on several surfaces: Hf(NMe₂)₄ binds at X–H and loses NMe₂ as HNMe₂", "what_changes": "the surface", "here": "Si₀.₅Ge₀.₅(100)-(2×1), with one H on each dimer atom"}, {"series": "on Si₀.₅Ge₀.₅(100)-(2×1), with one H on each dimer atom: M(NMe₂)₄ binds at Si–H and loses NMe₂ as HNMe₂", "what_changes": "the central atom M", "here": "Hf"}, {"series": "on Si₀.₅Ge₀.₅(100)-(2×1), with one H on each dimer atom: HfL₄ binds at Si–H and loses L as HL", "what_changes": "the ligand L", "here": "NMe₂"}], "method": {"slab": "The slab was cut from the bulk crystal, with 7 atomic layers and an H-capped back. The lowest 2 layers and their H are held. The cell has r²SCAN+rVV10's own lattice constants. The alloy is one random arrangement, with each layer half Ge and every dimer Si–Ge, whereas Ge gathers at a real face. For this record DFT relaxed all but the 32 held atoms of the slab's 80 (Ge₂₈Si₂₈H₂₄), in a periodic cell of 11.07 by 11.07 Å at 90° (1.22 nm²) that is 30 Å high.", "dft": "Plane-wave PAW DFT in our DFT code, with a cutoff of 510 eV (around which the plane waves fade out), a 2×2 mesh of k-points shifted from Γ by 0.5 and 0.5 of a step, Gaussian smearing of 0.01 eV and a dipole correction. Each gas is one molecule in a box, at the same cutoff. Structures were converged on r²SCAN+rVV10's own forces, to 0.03 eV/Å unless a doubt says otherwise, by our optimiser, in which a learned potential only chooses the next point. Each energy is then a single point with a search for lower electronic states, magnetic ones included. The values in HSE06-D3(BJ), rev-vdW-DF2, RPBE and ωB97M-V are such single points on r²SCAN+rVV10's structures, and not those methods' own minima or saddles. RPBE has no dispersion term, so can put a state that dispersion binds, as it does a large adsorbed molecule, far too high.", "search": "Paths were searched with the potential PET-MAD (PET-MAD-S 1.6, learned from r²SCAN without spin), with D3(BJ) added. From 6 choices of reacting atoms it relaxed 224 poses with the bonds half made, tried to climb from 32 of them to saddles, and drove the bonds from 20 other starts, and found 51 paths, repeats included. The choices were of these sorts: at a SiH bonded to three Ge, with that group's own hydrogen; at a SiH bonded to two Ge and one Si, with that group's own hydrogen; at a SiH bonded to one Ge and two Si, with that group's own hydrogen. A second learned potential made 164 further searches for saddles and relaxed 200 poses of the adsorbed gas. 9 of the lowest paths were then tried in DFT. The record gives one that runs downhill from the gas if there is one, and otherwise the lowest, preferring those without side reactions. Each saddle has a negative curvature in DFT, and was followed down on both sides. A lower path, or another reaction altogether, may exist. Any barrier between the gas and the path's start wasn't searched for in DFT.", "zero_point_terms": "They are harmonic, from the vibrations of 19 atoms at and around the reacting bonds, with all the others held. Each is for r²SCAN+rVV10's own states, and needn't suit a method whose value is between others. None is given for a value whose free molecule isn't wholly among those atoms.", "warnings": "The optimiser's points go through the program's interface for dynamics, which can warn of a trajectory's energy whenever the search jumps to an unrelated structure. A real change of electronic state at a given structure shows against its single point, and is then listed as a doubt."}, "known_errors": ["This sort of step hasn't been checked against measurements. Where 17 of our saddles' energies from the gas were set against experiments, mostly for small molecules on silicon and metals, r²SCAN+rVV10 was off by 0.38 eV on average (70% of their mean size), and too low in 16. On the same structures the error was 0.30 eV (55%) in rev-vdW-DF2, 0.28 eV (51%) in RPBE.", "In 97 random steps of this kind, searched with one potential, a second search with twice the tries found a path more than 0.1 eV lower, or one with no barrier, in 16, where barriers averaged 0.9 eV. Three slower ones hadn't ended, and neither search can find a mechanism that wasn't among its routes.", "On our structures, mostly of non-metals, VASP's single points repeated 133 of r²SCAN+rVV10's barriers to 0.008 eV on average (1% of their mean size), and 159 reaction energies to 0.012 eV (1%). A finer k-mesh moved such values by under 0.01 eV on average (under 1%), and by 0.17 eV at most.", "Energies are electronic ones, extrapolated to no smearing, with no zero-point, thermal or entropy terms and no spin–orbit coupling. They hold for this slab and coverage, and the slab's size wasn't varied for this case."], "doubts": ["Some of these results are doubtful; see the notes after them."], "reacting_bonds": {"site_and_mechanism": "at a SiH bonded to two Ge and one Si, with that group's own hydrogen", "bonds_to_form": ["H73–N92", "Hf81–Si49"], "bonds_to_break": ["Si49–H73"], "bonds_free_to_break_or_stay": ["Hf81–N92"]}, "outcome": "One saddle was found on the path.", "values": [{"quantity": "barrier", "definition": "The energy of the saddle less that of the adsorbed complex. The path itself starts 0.06 eV above the latter, and no barrier between those two was calculated.", "eV": {"r²SCAN+rVV10": 0.54, "HSE06-D3(BJ)": 0.53, "rev-vdW-DF2": 0.49, "RPBE": 0.53, "ωB97M-V": 0.8}, "agreement": "The slab's 4 methods with dispersion span 0.31 eV, or 57% of r²SCAN+rVV10's value.", "zero_point_term_to_add_eV": {"r²SCAN+rVV10": -0.04}}, {"quantity": "saddle's energy from the gas", "definition": "The energy of the saddle less that of the reactants apart. It's negative where the saddle lies below the gas's level.", "eV": {"r²SCAN+rVV10": -0.15, "HSE06-D3(BJ)": -0.3, "rev-vdW-DF2": -0.13, "RPBE": 1.06, "ωB97M-V": -0.01}, "agreement": "The slab's 4 methods with dispersion agree on the sign, and span 0.29 eV, or 193% of r²SCAN+rVV10's value. RPBE, without dispersion, has the opposite sign to r²SCAN+rVV10."}, {"quantity": "reverse barrier", "definition": "The energy of the saddle less that of the path's end.", "eV": {"r²SCAN+rVV10": 0.32, "HSE06-D3(BJ)": 0.42, "rev-vdW-DF2": 0.24, "RPBE": -0.15, "ωB97M-V": 0.58}, "agreement": "The slab's 4 methods with dispersion span 0.34 eV, or 106% of r²SCAN+rVV10's value. RPBE, without dispersion, has the opposite sign to r²SCAN+rVV10.", "zero_point_term_to_add_eV": {"r²SCAN+rVV10": -0.21}}, {"quantity": "largest rise", "definition": "Each method's own largest rise from one state to a later one, between the reactants and the products, among the states that it calculated. In r²SCAN+rVV10 it's from the adsorbed complex to the saddle.", "eV": {"r²SCAN+rVV10": 0.54, "HSE06-D3(BJ)": 0.53, "rev-vdW-DF2": 0.49, "RPBE": 1.21, "ωB97M-V": 0.8}, "agreement": "The slab's 4 methods with dispersion span 0.31 eV, or 57% of r²SCAN+rVV10's value.", "zero_point_term_to_add_eV": {"r²SCAN+rVV10": -0.04}}, {"quantity": "adsorption energy", "definition": "The energy of the adsorbed complex less that of the reactants apart. It's negative where the gas binds, before it reacts. Only places near the reacting sites were searched.", "eV": {"r²SCAN+rVV10": -0.69, "HSE06-D3(BJ)": -0.83, "rev-vdW-DF2": -0.62, "RPBE": 0.53, "ωB97M-V": -0.81}, "agreement": "The slab's 4 methods with dispersion agree on the sign, and span 0.21 eV, or 30% of r²SCAN+rVV10's value. RPBE, without dispersion, has the opposite sign to r²SCAN+rVV10."}, {"quantity": "reaction energy", "definition": "The energy of the products apart less that of the reactants apart. It's negative where the step releases energy. The surface after was relaxed from this path's end, and may not be in its lowest form.", "eV": {"r²SCAN+rVV10": -0.15, "HSE06-D3(BJ)": -0.43, "rev-vdW-DF2": -0.13, "RPBE": 0.66, "ωB97M-V": -0.21}, "agreement": "The slab's 4 methods with dispersion agree on the sign, and span 0.30 eV, or 200% of r²SCAN+rVV10's value. RPBE, without dispersion, has the opposite sign to r²SCAN+rVV10."}, {"quantity": "reaction energy before anything leaves", "definition": "The energy of the path's end less that of the reactants apart.", "eV": {"r²SCAN+rVV10": -0.47, "HSE06-D3(BJ)": -0.71, "rev-vdW-DF2": -0.37, "RPBE": 1.21, "ωB97M-V": -0.59}, "agreement": "The slab's 4 methods with dispersion agree on the sign, and span 0.34 eV, or 72% of r²SCAN+rVV10's value. RPBE, without dispersion, has the opposite sign to r²SCAN+rVV10."}, {"quantity": "desorption energy of what leaves", "definition": "The energy of the products apart less that of the path's end. It includes the surface's relaxation afterwards, and no barrier to it was searched for.", "eV": {"r²SCAN+rVV10": 0.32, "HSE06-D3(BJ)": 0.28, "rev-vdW-DF2": 0.24, "RPBE": -0.56, "ωB97M-V": 0.37}, "agreement": "The slab's 4 methods with dispersion agree on the sign, and span 0.13 eV, or 41% of r²SCAN+rVV10's value. RPBE, without dispersion, has the opposite sign to r²SCAN+rVV10.", "zero_point_term_to_add_eV": {"r²SCAN+rVV10": -0.08}}], "rate_constants": {"about": "log₁₀ of rates in s⁻¹ over one saddle at one site, by harmonic transition-state theory. Each takes its method's energies, and r²SCAN+rVV10's quantum vibrations of the atoms that the zero-point terms cover, with those under 50 cm⁻¹ raised to that. The spread is that of the methods with dispersion. It isn't the whole error, since tunnelling, other paths, anharmonic motion and the other atoms' entropy are left out. None is given where a barrier is too low for the theory, or from a molecule that the method binds by under 3kT. They haven't been checked against measurements, and aren't rates of growth or etching.", "tables": [{"of": "From the adsorbed complex over the saddle. The molecule can desorb instead, so this doesn't rank gases by how readily they react.", "rates": [{"celsius": 100, "log10_per_second": {"r²SCAN+rVV10": 5.9, "HSE06-D3(BJ)": 6.1, "rev-vdW-DF2": 6.5, "RPBE": null, "ωB97M-V": 2.4}, "spread_in_decades": 4.1}, {"celsius": 200, "log10_per_second": {"r²SCAN+rVV10": 7.4, "HSE06-D3(BJ)": 7.5, "rev-vdW-DF2": 7.9, "RPBE": null, "ωB97M-V": 4.6}, "spread_in_decades": 3.3}, {"celsius": 300, "log10_per_second": {"r²SCAN+rVV10": 8.4, "HSE06-D3(BJ)": 8.5, "rev-vdW-DF2": 8.8, "RPBE": null, "ωB97M-V": 6.1}, "spread_in_decades": 2.7}, {"celsius": 400, "log10_per_second": {"r²SCAN+rVV10": 9.1, "HSE06-D3(BJ)": 9.1, "rev-vdW-DF2": 9.4, "RPBE": null, "ωB97M-V": 7.1}, "spread_in_decades": 2.3}]}, {"of": "Backwards from the path's end over the saddle. The molecule can desorb instead, so this doesn't rank gases by how readily they react.", "rates": [{"celsius": 100, "log10_per_second": {"r²SCAN+rVV10": 11.1, "HSE06-D3(BJ)": 9.9, "rev-vdW-DF2": null, "RPBE": null, "ωB97M-V": 7.6}}, {"celsius": 200, "log10_per_second": {"r²SCAN+rVV10": 11.5, "HSE06-D3(BJ)": 10.5, "rev-vdW-DF2": null, "RPBE": null, "ωB97M-V": 8.8}}, {"celsius": 300, "log10_per_second": {"r²SCAN+rVV10": 11.8, "HSE06-D3(BJ)": 11.0, "rev-vdW-DF2": null, "RPBE": null, "ωB97M-V": 9.5}}, {"celsius": 400, "log10_per_second": {"r²SCAN+rVV10": 12.0, "HSE06-D3(BJ)": 11.3, "rev-vdW-DF2": null, "RPBE": null, "ωB97M-V": 10.1}}]}]}, "notes": ["Where two minima follow each other on the path, the saddle between them wasn't located. They can differ in conformation or in bonding.", "A separate search over sites and conformers found no product of this equation alone that lies more than 0.05 eV below this path's.", "HSE06-D3(BJ)'s values are less sure, since the program warned of the saddle and the path's end (dispersion reference change)."], "states": {"about": "All of these are r²SCAN+rVV10's, unless a key names another method. An atom's number is its place in the cell, and a bonded neighbour is any atom within about 1.3 times the sum of the covalent radii, which at a saddle can be a mere contact. Energies count from the surface before the step, with any arriving gas far away. An imaginary wavenumber is from DFT's curvature along a direction that the optimiser's model gave, so its size is a lower limit. Stiff vibrations are the harmonic ones above 1300 cm⁻¹, of the atoms around the reacting bonds alone. Bader's charges are left out where their basins were doubtful, and on a slab with covalent bonds between like atoms, where their signs can mislead. Löwdin's are on another scale, and are too positive by the electrons that their orbitals miss, as their mean shows. A slab's gap and edges are those of the whole thin slab at its k-points, surface states and underside included, so they aren't the material's own. Those points omit Γ, so they can overstate even the slab's gap, and serve only to compare states. Where a molecule has no bound empty level, its LUMO is a state of its box. The dipole is the whole cell's, and is positive where its positive end is on top.", "in_order": [{"state": "the surface before the step", "is": "a minimum", "lengths_Å": {"Si49–H73": 1.49}, "stiff_vibrations_per_cm": [2055, 2159], "bonded_neighbours_Å": {"Si49": "H73 1.49, Si42 2.36, Ge41 2.40, Ge52 2.45", "H73": "Si49 1.49"}, "loewdin_charges_e": {"Si49": 0.2, "H73": -0.04, "mean of all atoms": 0.03}, "gap_eV": {"r²SCAN+rVV10": 1.68, "HSE06-D3(BJ)": 2.07}, "band_edges_from_the_vacuum_eV": {"r²SCAN+rVV10": {"highest_filled": -5.06, "lowest_empty": -3.38}, "HSE06-D3(BJ)": {"highest_filled": -5.27, "lowest_empty": -3.2}}, "dipole_e_Å": 0.01}, {"state": "the arriving gas", "is": "a molecule of HfC₈H₂₄N₄", "lengths_Å": {"Hf81–N92": 2.03}, "bonded_neighbours_Å": {"Hf81": "N110 2.03, N83 2.03, N92 2.03, N101 2.04", "N92": "C91 1.44, C93 1.45, Hf81 2.03"}, "loewdin_charges_e": {"Hf81": 1.31, "N92": -0.43, "mean of all atoms": 0.04}, "homo_lumo_gap_eV": {"r²SCAN+rVV10": 4.44, "HSE06-D3(BJ)": 4.79}}, {"state": "the adsorbed complex", "is": "a minimum off the path, the lowest that was found with the gas whole, which may lie at another site", "energy_eV": -0.69, "lengths_Å": {"Hf81–N92": 2.03, "Hf81–H73": 3.2, "N92–H73": 2.51}, "bonded_neighbours_Å": {"H73": "Si49 1.49", "Hf81": "N101 2.03, N83 2.03, N92 2.03, N110 2.05", "N92": "C91 1.44, C93 1.45, Hf81 2.03"}, "loewdin_charges_e": {"H73": -0.06, "Hf81": 1.3, "N92": -0.41, "mean of all atoms": 0.03}, "gap_eV": {"r²SCAN+rVV10": 1.56, "HSE06-D3(BJ)": 2.07}, "dipole_e_Å": 0.15}, {"state": "the path's start", "is": "a minimum", "energy_eV": -0.62, "lengths_Å": {"H73–N92": 2.4, "Hf81–Si49": 4.68, "Si49–H73": 1.49, "Hf81–N92": 2.06}}, {"state": "the saddle", "is": "a saddle", "energy_eV": -0.15, "lengths_Å": {"H73–N92": 1.32, "Hf81–Si49": 4.42, "Si49–H73": 1.82, "Hf81–N92": 2.15}, "angles_deg": {"Si49–H73–N92": 166, "Hf81–N92–H73": 105, "H73–Si49–Hf81": 21, "N92–Hf81–Si49": 41}, "imaginary_wavenumber_per_cm": 909, "bonded_neighbours_Å": {"Si49": "H73 1.82, Si42 2.37, Ge41 2.41, Ge52 2.46", "H73": "N92 1.32, Si49 1.82", "Hf81": "N101 2.00, N110 2.01, N83 2.02, N92 2.15", "N92": "H73 1.32, C91 1.47, C93 1.47, Hf81 2.15"}, "loewdin_charges_e": {"Si49": -0.12, "H73": 0.12, "Hf81": 1.31, "N92": -0.39, "mean of all atoms": 0.03}, "gap_eV": {"r²SCAN+rVV10": 1.68, "HSE06-D3(BJ)": 2.07}, "dipole_e_Å": 1.01}, {"state": "intermediate 1", "is": "a minimum", "energy_eV": -0.21, "lengths_Å": {"H73–N92": 1.11, "Hf81–Si49": 4.46, "Si49–H73": 2.11, "Hf81–N92": 2.2}}, {"state": "the path's end", "is": "a minimum", "energy_eV": -0.47, "lengths_Å": {"H73–N92": 1.02, "Hf81–Si49": 3.11, "Si49–H73": 2.78, "Hf81–N92": 2.37}, "bonded_neighbours_Å": {"Si49": "Si42 2.42, Ge41 2.46, Ge52 2.48, Hf81 3.11", "H73": "N92 1.02", "Hf81": "N101 2.01, N110 2.02, N83 2.05, N92 2.37, C102 2.85, Si49 3.11", "N92": "H73 1.02, C93 1.48, C91 1.48, Hf81 2.37"}, "loewdin_charges_e": {"Si49": -0.28, "H73": 0.31, "Hf81": 1.26, "N92": -0.35, "mean of all atoms": 0.03}, "gap_eV": {"r²SCAN+rVV10": 1.67, "HSE06-D3(BJ)": 2.06}, "dipole_e_Å": 0.75}, {"state": "the surface after the step", "is": "a minimum", "lengths_Å": {"Hf81–Si49": 2.76}, "stiff_vibrations_per_cm": [2016], "bonded_neighbours_Å": {"Si49": "Si42 2.38, Ge41 2.42, Ge52 2.47, Hf81 2.76", "Hf81": "N83 2.00, N101 2.01, N110 2.01, Si49 2.76, C82 2.83, C111 2.85"}, "loewdin_charges_e": {"Si49": -0.23, "Hf81": 1.16, "mean of all atoms": 0.03}, "gap_eV": {"r²SCAN+rVV10": 1.69, "HSE06-D3(BJ)": 2.08}, "band_edges_from_the_vacuum_eV": {"r²SCAN+rVV10": {"highest_filled": -4.22, "lowest_empty": -2.53}, "HSE06-D3(BJ)": {"highest_filled": -4.45, "lowest_empty": -2.37}}, "dipole_e_Å": 0.59}, {"state": "the leaving gas", "is": "a molecule of C₂H₇N", "lengths_Å": {"H73–N92": 1.01}, "bonded_neighbours_Å": {"H73": "N92 1.01", "N92": "H73 1.01, C91 1.45, C93 1.45"}, "loewdin_charges_e": {"H73": 0.31, "N92": -0.41, "mean of all atoms": 0.04}, "homo_lumo_gap_eV": {"r²SCAN+rVV10": 5.15, "HSE06-D3(BJ)": 5.61}}]}, "structures": {"about": "Positions in Å of the reacting groups and the atoms that hold them, with the vacuum along +z. The slab is periodic in its plane, so two bonded atoms may be printed a cell apart. The minima and saddles are r²SCAN+rVV10's.", "the path's start": "Ge41 4.23 4.08 13.95; Si42 6.99 6.83 13.85; Si49 6.08 5.06 15.12; Ge52 7.79 3.31 15.14; H73 5.76 5.42 16.53; Hf81 5.66 5.17 19.78; C82 4.34 6.80 21.99; N83 4.84 5.50 21.60; C84 4.61 4.51 22.63; H85 3.25 6.78 22.19; H86 4.83 7.17 22.91; H87 4.51 7.54 21.20; H88 5.12 4.77 23.57; H89 4.99 3.53 22.31; H90 3.54 4.39 22.86; C91 5.07 7.67 18.01; N92 4.65 6.36 18.44; C93 3.40 5.97 17.82; H94 4.35 8.45 18.30; H95 6.04 7.93 18.46; H96 5.19 7.73 16.92; H97 3.11 4.96 18.12; H98 3.47 5.98 16.72; H99 2.58 6.65 18.10; C100 8.35 6.40 20.94; N101 7.59 5.78 19.88; C102 8.38 5.59 18.68; H103 7.73 6.53 21.83; H104 8.74 7.38 20.65; H105 9.22 5.78 21.23; H106 7.77 5.16 17.88; H107 8.78 6.54 18.29; H108 9.23 4.92 18.84; C109 6.57 2.23 19.07; N110 5.53 3.17 19.40; C111 4.24 2.53 19.51; H112 7.54 2.72 19.01; H113 6.64 1.42 19.82; H114 6.39 1.74 18.09; H115 3.46 3.25 19.80; H116 3.92 2.06 18.57; H117 4.24 1.74 20.28", "the saddle": "Ge41 4.28 4.11 13.95; Si42 6.96 6.79 13.86; Si49 6.03 5.12 15.27; Ge52 7.75 3.36 15.15; H73 5.50 5.61 16.94; Hf81 5.75 5.09 19.68; C82 4.58 6.97 21.58; N83 4.67 5.54 21.32; C84 3.92 4.76 22.28; H85 3.54 7.33 21.52; H86 4.97 7.23 22.57; H87 5.16 7.53 20.84; H88 4.28 4.93 23.30; H89 4.02 3.70 22.06; H90 2.85 5.02 22.26; C91 5.18 7.54 17.81; N92 4.89 6.11 17.99; C93 3.49 5.81 17.64; H94 4.49 8.17 18.39; H95 6.21 7.75 18.12; H96 5.09 7.81 16.75; H97 3.31 4.74 17.72; H98 3.30 6.10 16.60; H99 2.79 6.35 18.29; C100 8.31 6.61 20.83; N101 7.61 5.82 19.86; C102 8.42 5.51 18.69; H103 7.67 6.82 21.69; H104 8.63 7.57 20.41; H105 9.21 6.10 21.20; H106 7.84 4.94 17.94; H107 8.77 6.42 18.18; H108 9.29 4.90 18.95; C109 6.78 2.14 19.11; N110 5.73 3.10 19.36; C111 4.41 2.49 19.36; H112 7.75 2.63 19.11; H113 6.79 1.36 19.89; H114 6.65 1.65 18.14; H115 3.62 3.23 19.55; H116 4.19 2.01 18.39; H117 4.32 1.72 20.14", "the path's end": "Ge41 4.32 4.12 14.05; Si42 6.94 6.76 13.94; Si49 6.09 5.09 15.47; Ge52 7.81 3.33 15.16; H73 4.70 7.05 16.85; Hf81 6.06 5.32 18.57; C82 4.64 6.24 21.18; N83 4.93 5.16 20.27; C84 4.34 3.94 20.78; H85 3.56 6.46 21.25; H86 4.98 6.00 22.20; H87 5.14 7.16 20.89; H88 4.71 3.70 21.79; H89 4.56 3.09 20.13; H90 3.24 4.03 20.86; C91 4.39 8.19 18.51; N92 4.44 6.88 17.82; C93 3.13 6.20 17.80; H94 3.90 8.06 19.48; H95 5.41 8.55 18.67; H96 3.83 8.92 17.94; H97 3.20 5.30 17.18; H98 2.34 6.83 17.39; H99 2.87 5.90 18.82; C100 8.09 7.04 20.38; N101 7.69 6.31 19.19; C102 8.84 5.95 18.38; H103 7.23 7.27 21.00; H104 8.58 7.98 20.11; H105 8.80 6.46 20.98; H106 8.53 5.37 17.49; H107 9.37 6.83 18.02; H108 9.55 5.32 18.94; C109 7.66 2.85 19.40; N110 6.58 3.36 18.58; C111 5.87 2.29 17.94; H112 8.18 3.67 19.91; H113 7.28 2.17 20.17; H114 8.39 2.30 18.79; H115 5.06 2.67 17.32; H116 6.53 1.69 17.30; H117 5.42 1.60 18.67"}, "notes_on_the_results": {"doubts": ["Another proposed path, which might be lower, came to nothing in DFT. The path has a hump, at which no saddle was found."]}, "run_times": ["search for the step's paths with the learned potential PET-MAD and D3(BJ) (117 atoms): 3,491 s on 16 vCPUs (Intel Xeon).", "first guesses at the step's saddles with the learned potential PET-MAD and D3(BJ) (117 atoms): 734 s on 16 vCPUs (AMD EPYC).", "searches for saddles and their ends with a learned potential, and not DFT, 3 runs (117 atoms): 35 to 279 s each on one shared H100.", "turning groups about their bonds, with no energies: 4 s on 4 vCPUs (AMD EPYC).", "relaxations with a learned potential, and not DFT, 2 runs (107 to 117 atoms): 18 to 31 s each on one shared H100.", "checks of the proposed structures with the learned potential PET-MAD and D3(BJ), 2 runs (117 atoms): 67 to 381 s each on 8 vCPUs (AMD EPYC, Intel Xeon).", "r²SCAN+rVV10 relaxation in our DFT code, with the learned potential PET-MAD choosing the steps, 10 runs (80 to 117 atoms): 56 to 293 s each on 16 vCPUs (AMD EPYC).", "r²SCAN+rVV10 single point in our DFT code, with a search for lower electronic states, 14 runs (80 to 117 atoms): 73 to 330 s each on 16 vCPUs (AMD EPYC, Intel Xeon).", "r²SCAN+rVV10 relaxation of a molecule in our DFT code, with the learned potential PET-MAD choosing the steps (37 atoms): 147 s on 16 vCPUs (AMD EPYC).", "r²SCAN+rVV10 single point of a molecule in our DFT code, with a search for lower electronic states (37 atoms): 45 s on 16 vCPUs (AMD EPYC).", "r²SCAN+rVV10 search for saddles and their ends in our DFT code, with the learned potential PET-MAD choosing the steps (117 atoms): 13,393 s on 16 vCPUs (AMD EPYC).", "search for the lowest product with the learned potential PET-MAD and D3(BJ) (117 atoms): 841 s on 16 vCPUs (AMD EPYC).", "r²SCAN+rVV10 relaxation of a molecule in our DFT code, with the learned potential PET-MAD choosing the steps, 2 runs (10 atoms): 27 to 40 s each on 8 vCPUs (AMD EPYC).", "r²SCAN+rVV10 single point of a molecule in our DFT code, with a search for lower electronic states, 2 runs (10 atoms): 24 s each on 8 vCPUs (AMD EPYC).", "rev-vdW-DF2 single point of a molecule in our DFT code, with a search for lower electronic states (37 atoms): 27 s on 16 vCPUs (AMD EPYC).", "RPBE single point of a molecule in our DFT code, with a search for lower electronic states (37 atoms): 30 s on 16 vCPUs (Intel Xeon).", "HSE06-D3(BJ) single point of a molecule in our DFT code, with a search for lower electronic states (37 atoms): 12 s on one H200.", "ωB97M-V single point of a molecule in our DFT code, with a search for lower electronic states (37 atoms): 19 s on one H200.", "rev-vdW-DF2 single point of a molecule in our DFT code, with a search for lower electronic states (10 atoms): 24 s on 8 vCPUs (AMD EPYC).", "RPBE single point of a molecule in our DFT code, with a search for lower electronic states (10 atoms): 21 s on 8 vCPUs (AMD EPYC).", "HSE06-D3(BJ) single point of a molecule in our DFT code, with a search for lower electronic states (10 atoms): 24 s on 8 vCPUs (AMD EPYC).", "ωB97M-V single point of a molecule in our DFT code, with a search for lower electronic states (10 atoms): 56 s on 8 vCPUs (AMD EPYC).", "rev-vdW-DF2 single point in our DFT code, with a search for lower electronic states (80 atoms): 46 s on 16 vCPUs (AMD EPYC).", "RPBE single point in our DFT code, with a search for lower electronic states (80 atoms): 44 s on 16 vCPUs (AMD EPYC).", "HSE06-D3(BJ) single point in our DFT code, with a search for lower electronic states (80 atoms): 22 s on one H200.", "ωB97M-V single point in our DFT code, with a search for lower electronic states (80 atoms): 53 s on one H200.", "rev-vdW-DF2 single points on 4 structures in our DFT code, with a search for lower electronic states (117 atoms): 441 s on 16 vCPUs (AMD EPYC).", "RPBE single points on 4 structures in our DFT code, with a search for lower electronic states (117 atoms): 332 s on 16 vCPUs (AMD EPYC).", "HSE06-D3(BJ) single points on 4 structures in our DFT code, with a search for lower electronic states (117 atoms): 98 s on one H200.", "ωB97M-V single points on 4 structures in our DFT code, with a search for lower electronic states (117 atoms): 284 s on one H200.", "r²SCAN+rVV10 force constants by finite differences in our DFT code, 6 runs (37 to 117 atoms): 521 to 1,897 s each on 16 vCPUs (AMD EPYC).", "r²SCAN+rVV10 force constants by finite differences in our DFT code (10 atoms): 257 s on 8 vCPUs (AMD EPYC)."]}